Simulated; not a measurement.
{"formula": "ZrC", "space_group": "Fm-3m", "property": "core-level shift in X-ray photoemission", "of": {"line": "C 1s", "reference": "graphite, in space group 194"}, "method": {"name": "r²SCAN without spin–orbit coupling, with a core electron lifted to the Fermi level on one atom in a supercell of 32 atoms, and the valence electrons relaxed (ΔSCF). Our own script subtracts the reference crystal's result", "program": "VASP 6.6.1", "known_error": "In our tests on 43 lines of metals it missed the measured shifts by 0.3 eV on average, and Pd's and Pt's in intermetallics were about 0.6 too high."}, "notes": ["A positive shift is a higher binding energy than the reference's. The initial-state part is from the level's depth in the ground state, and the screening part is positive where the hole is screened less well than in the reference. Satellites, vibrations and surfaces are left out.", "The level's depth is from the crystal's own cell, and the screening part from two runs of the supercell with the same settings, with the hole and without. There the hole's atom is a species of its own, and the others may have softer PAW files.", "The reference was calculated at its measured structure."], "values": {"binding_energy_from_the_fermi_level_eV": 281.38, "binding_energy_shift_eV": -3.02, "initial_state_part_eV": -1.67, "screening_part_eV": -1.35, "counted_from": "the Fermi level", "reference_counted_from": "the Fermi level"}, "structure": {"cell": {"a": 4.711}, "sites": [["Zr", "4a", 0, 0, 0], ["C", "4b", 0.5, 0.5, 0.5]], "relaxed_in": "r²SCAN", "starting_structure": "a measured one from the Crystallography Open Database"}, "ground_state": {"method": "r²SCAN", "program": "our DFT code", "energy_above_hull_meV_per_atom": 0, "magnetic_order": "none"}, "run_times": {"this_property": ["VASP, r²SCAN ground state with its core levels, 2 runs: 17 s (2 atoms, 20×20×20 k-mesh) and 23 s (4 atoms, 7,290 k-points) on 16 vCPUs.", "VASP, r²SCAN ΔSCF core-level binding energy from a ground state and a core-hole run, 2 runs: 2.3 min (32 atoms, 4×4×4 k-mesh) and 6.3 min (96 atoms, 48 k-points) on 16 vCPUs (AMD EPYC).", "Together these used 2.5 vCPU-hours.", "Its runs, timed or not, include those on its reference."]}}